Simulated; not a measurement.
{"formula": "CuCl", "space_group": "F-43m", "property": "the elastic constants, and the bulk, shear and Young's moduli", "method": {"name": "small strains, starting from the crystal as relaxed in r²SCAN+D4", "program": "our DFT code", "run_in": "r²SCAN+D4", "as_run": ["Our DFT code strained the relaxed crystal, in r²SCAN+D4."], "in_general": "The cell is strained slightly along each independent direction, its atoms are relaxed, and the elastic constants are read from the stresses, in the ground state's own method and magnetic order. The moduli are Hill's means for a dense polycrystal at 0 K. They say how a perfect crystal gives at first, and nothing of when it yields or breaks. Our DFT code, VASP or ABINIT gives the forces and stresses, and our own scripts fit the constants to them. Outside our DFT code they also relax the atoms, and they correct VASP's stress for its cutoff."}, "notes": ["Our DFT code strained the relaxed crystal, in r²SCAN+D4."], "values": {"bulk_modulus_in_GPa": 60, "shear_modulus_in_GPa": 9, "Young's_modulus_in_GPa": 25}, "structure": {"cell": {"a": 5.331}, "sites": [["Cu", "4a", 0, 0, 0], ["Cl", "4c", 0.25, 0.25, 0.25]], "relaxed_in": "r²SCAN+D4", "starting_structure": "a measured one from the Crystallography Open Database"}, "notes_on_the_results": {"notes": ["Elastic constants in GPa (atoms relaxed under strains of about 1%): C₁₁ = 66.2, C₁₂ = 56.3, C₄₄ = 12.4.", "A polycrystal, by Hill's mean: bulk modulus 59.6 GPa, shear modulus 8.6 GPa, Young's modulus 24.5 GPa, Poisson's ratio 0.43.", "A scan of these strained cells with the program dftd4 found no sharp step in D4."]}, "run_times": {"this_calculation": ["Our DFT code, r²SCAN+D4 relaxation in a fixed cell for the elastic constants, 3 runs (2 atoms, 8×8×8 k-mesh): from 4 s (1 step) to 8 s (3 steps) on 4 vCPUs (Intel Xeon), summing to 20 s.", "dftd4, D4 dispersion coefficients under strain (2 atoms): 1 s on 4 vCPUs (AMD EPYC).", "Together these used 84 vCPU-seconds."]}}